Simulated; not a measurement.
{"formula": "MgHgNiF6", "space_group": "P-31c", "property": "magnetic ground state among collinear orders", "method": {"name": "r²SCAN+U (U = 2.4 eV on Ni)", "program": "dft", "known_error": "On oxides and halides with a U in our tests, it told rightly whether a magnet has a net moment or is an antiferromagnet in 158 of 184, missed measured ordered moments by 0.3 μB on average, and gave an order to 10 of 11 that really have none. Its competing phases and elements may have used any of our builds. Put on one zero, their energies agreed within 0.13 meV per atom in nine of ten, but about one magnetic run in fifty ended in another state."}, "notes": ["The moments are spins alone, and a site's is that within a sphere whose radius is about 0.4 of its atom's shortest bond.", "The values with spin–orbit coupling rest on a further run, with no atom moved and the spins started along c. All the others leave it out.", "In our tests on five chlorides and bromides, the gap in r²SCAN with a U was up to 1.5 eV too narrow. We have tested no fluoride, whose gap may be several eV too narrow."], "caution": "Some of these results are doubtful; see the notes after them.", "structure": {"cell": {"a": 5.233, "c": 9.73}, "sites": [["Mg", "2c", "1/3", "2/3", 0.25], ["Hg", "2b", 0, 0, 0], ["Ni", "2d", "2/3", "1/3", 0.25], ["F", "12i", 0.0028, 0.3607, 0.1398]], "relaxed_in": "r²SCAN+U (U = 2.4 eV on Ni)", "starting_structure": "a calculated one from the Alexandria database"}, "values": {"magnetic_order": "antiferromagnetic", "kind_of_order_is_decided_in_this_method": false, "net_moment_μB_per_formula_unit": 0.0, "site_moments_μB": {"Ni": [1.75, -1.75]}, "with_spin_orbit": {"sizes_of_spin_moments_μB": {"Ni": 1.74}}, "without_it_on_the_same_k_points": {"sizes_of_spin_moments_μB": {"Ni": 1.75}}, "list_of_orders": [{"order": "spins opposed in 2/3 of the Ni–Ni pairs at 5.23 Å and 2/3 at 5.73 Å", "energy_meV_per_magnetic_atom": -0.4}, {"order": "the ground state's order (spins opposed in none of the Ni–Ni pairs at 5.23 Å and all at 5.73 Å)", "energy_meV_per_magnetic_atom": -0.3}, {"order": "spins opposed in 2/3 of the Ni–Ni pairs at 5.23 Å and half at 5.73 Å", "energy_meV_per_magnetic_atom": -0.3}, {"order": "spins opposed in 2/3 of the Ni–Ni pairs at 5.23 Å and 1/3 at 5.73 Å", "energy_meV_per_magnetic_atom": -0.2}, {"order": "parallel spins", "energy_meV_per_magnetic_atom": 0}]}, "ground_state": {"method": "r²SCAN+U", "program": "dft", "energy_above_hull_meV_per_atom": 29}, "notes_on_the_results": {"notes": ["By their coarse meshes of k-points, the list's energies can be several meV off.", "The lowest orders that were compared lie within 1 meV per magnetic atom of each other, so in this method the crystal would order only below about 10 K, if at all, unless other pairs of spins couple more strongly.", "The magnetic order is undecided, since the lowest states are too close to rank with confidence. One of them has a net moment of 2.0 μB per formula unit, and the values are for another. Spins are parallel out to 5.23 Å, and opposed in all of the Ni–Ni pairs at 5.73 Å and in all at 7.76 Å. The spins form alternating (001) layers, 4.9 Å apart.", "This is the lowest state found from seven collinear starts. The list's distances and energies, per Ni, are from rougher runs with fewer k-points, on the structure relaxed from parallel spins. With the full k-points, and relaxed only where that promised a gain, this state lies 0.3 meV per Ni below parallel spins. Relaxing this order promised next to no gain, so its structure is the one to which the parallel start relaxed. The order that is lowest in the list has no final run to set against this one, so the pattern of the opposed spins is in doubt. The gap depends on the order: in r²SCAN+U and on the same k-points, another state, with a net moment of 2.0 μB per formula unit, has a gap that is 0.09 eV narrower. The list leaves out further states, from −0.2 up."]}}